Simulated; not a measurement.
{"formula": "CsUCl5", "space_group": "C2/c", "property": "band gap", "method": {"name": "HSE06, without phonons or spin–orbit coupling", "program": "dft", "known_error": "We have no test on such magnets, and in our tests on four magnetic dioxides of actinides HSE06 missed the measured gap by 0.3 eV on average."}, "notes": ["Spin–orbit coupling, which is left out, splits a partly filled f shell, and may change this gap markedly.", "Coordinates of k are in the reciprocal axes of the conventional cell.", "The remaining notes are on the crystal's structure and ground state.", "The ground state's moments on uranium are the spins alone, without the orbital moments that spin–orbit coupling brings. The real moments on uranium, and their order, may be quite different, or they may vanish.", "r²SCAN+U can choose the wrong magnetic order, or give one to a crystal that really has none."], "caution": "The crystal's structure or ground state is in some doubt; see the notes after the results.", "values": {"band_gap_eV": 3.35, "gap_type": "indirect, but nearly direct", "valence_top_at": "Γ", "conduction_bottom_at": "zone-boundary point k = (0.5, 0.5, 0)", "least_direct_gap_eV": 3.36, "least_direct_gap_at": "zone-boundary point k = (0.5, 0.5, 0)", "band_gap_with_spin_orbit_eV": null, "sizes_of_the_largest_moments_within_atomic_spheres_μB": {"U": 1.86}}, "structure": {"cell": {"a": 12.36, "b": 7.837, "c": 11.125, "beta": 114.55}, "sites": [["Cs", "4e", 0, 0.4974, 0.25], ["U", "4a", 0, 0, 0], ["Cl", "4e", 0, 0.0286, 0.25], ["Cl", "8f", 0.1256, 0.2774, 0.0487], ["Cl", "8f", 0.1851, 0.1892, 0.6069]], "relaxed_in": "r²SCAN+U (U = 1 eV on uranium)", "starting_structure": "a calculated one from the Alexandria database"}, "ground_state": {"method": "r²SCAN+U", "program": "dft", "energy_above_hull_meV_per_atom": 37, "band_gap_eV": 1.96, "band_gap_with_spin_orbit_eV": 1.83, "magnetic_order": "antiferromagnetic"}, "notes_on_the_results": {"notes": ["HSE06 with spin–orbit coupling isn't set up here for magnets. The change that the coupling makes in r²SCAN+U would leave a gap of 3.22 eV, but what it does to this partly filled shell there needn't hold in HSE06.", "The remaining notes are on the crystal's structure and ground state.", "The crystal's relaxation moved far from the starting structure."]}, "run_times": {"this_property": ["HSE06 single point with band energies, 2 runs (14 atoms, 18 k-points, spin-polarised): 17 min (bands at 4 k-points) and 25 min (bands at 6 k-points) on 16 vCPUs (Intel Xeon).", "PBEsol+U single point, 2 runs (14 atoms, 9 k-points, spin-polarised): 18 s to 2.6 min each on 4 vCPUs (Intel Xeon).", "PBEsol+U search for the lowest filling of the orbitals (14 atoms, 9 k-points, spin-polarised, light settings): 3.4 min on 4 vCPUs (Intel Xeon).", "Together these used 12 vCPU-hours."]}}